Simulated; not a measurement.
{"formula": "Bi25GaO39", "space_group": "P1", "property": "point defect", "of": {"defect": "Bi on Ga's site"}, "method": {"name": "r²SCAN supercell at one k-point, searched from several starting structures in PBEsol, relaxed in VASP, given its energies by single points in our DFT code, corrected for its size, and set against HSE06's band edges", "program": "VASP 6.6.1 for the supercells' structures, with our DFT code for their energies, our DFT code for the band edges and the permittivity, and pydefect 0.10.1 for the correction", "known_error": "This sort of defect wasn't checked systematically, but donors' levels deeper than 0.1 eV were 0.4 eV from measured ones on average, and anion vacancies' 0.6 eV; formation energies were 0.5 eV off for Schottky and Frenkel pairs, nearly all in halides, and a like calculation of neutral oxygen vacancies was 0.8 eV off. All those tests but the oxygen vacancies' had VASP's energies for the supercells, and not our DFT code's. The cells weren't relaxed again in our DFT code, which would usually change the energies only slightly. A capture's relaxation and emission peak are more sensitive to that."}, "notes": ["Charges from +2 to 0 were calculated, in a supercell of 130 atoms whose images lie 10.2 Å apart. There, at one mean-value k-point, away from Γ, VASP relaxed twelve defect structures with PBEsol, and then, with r²SCAN, the best at each charge that the defect held. A relaxation stops, often at its first step in the second functional, once it is predicted to gain under 4 meV more in the first or 8 meV in the second, and that gain is counted. One that runs out of steps may have up to 50 meV left. The size correction (after Kumagai and Oba) uses a static permittivity of 38 to 48 by axis.", "But for a few atoms, the crystal's cell is nearly 2 copies of a smaller one. The smaller cell's bands and phonon branches are folded into this one's zone, so a gap may be direct, or a state or mode lie at Γ, only by that folding.", "The remaining notes are on the crystal's structure and ground state.", "With spin–orbit coupling a gap in r²SCAN is usually too narrow, so it needn't be nearer the real one than the gap without."], "caution": "Some of these results are doubtful; see the notes after them.", "structure": {"cell": {"a": 8.879, "b": 8.917, "c": 14.404, "alpha": 90.49, "beta": 90.35, "gamma": 109.78}, "sites": [["Bi", "1a", 0, 0, 0], ["Bi", "1a", -0.0093, 0.3274, 0.5182], ["Bi", "1a", 0.0312, 0.6745, 0.6737], ["Bi", "1a", 0.094, 0.6238, 0.9245], ["Bi", "1a", 0.1637, 0.8296, 0.1884], ["Bi", "1a", 0.2048, 0.1954, 0.3286], ["Bi", "1a", 0.2458, 0.0747, 0.5759], ["Bi", "1a", 0.2575, 0.734, 0.435], ["Bi", "1a", 0.2844, 0.4213, 0.7579], ["Bi", "1a", 0.3459, 0.0473, 0.8391], ["Bi", "1a", 0.3502, 0.3806, 0.0089], ["Bi", "1a", 0.4443, 0.594, 0.237], ["Bi", "1a", 0.4908, 0.8289, 0.6709], ["Bi", "1a", 0.4948, 0.4823, 0.5016], ["Bi", "1a", 0.5032, 0.8379, 0.0175], ["Bi", "1a", 0.5411, 0.1866, 0.167], ["Bi", "1a", 0.593, 0.1214, 0.4161], ["Bi", "1a", 0.6543, 0.3284, 0.6891], ["Bi", "1a", 0.7102, 0.6765, 0.8521], ["Bi", "1a", 0.7547, 0.257, 0.9379], ["Bi", "1a", 0.7982, 0.9295, 0.247], ["Bi", "1a", 0.8206, 0.867, 0.5095], ["Bi", "1a", 0.8438, 0.5477, 0.3373], ["Bi", "1a", 0.9154, 0.0828, 0.7451], ["Bi", "1a", 0.9961, 0.3606, 0.1574], ["Ga", "1a", 0.7668, 0.6047, 0.0902], ["O", "1a", 0.0086, 0.1058, 0.2107], ["O", "1a", 0.0166, 0.6088, 0.4567], ["O", "1a", 0.09, 0.3192, 0.0326], ["O", "1a", 0.1558, 1.0021, 0.7067], ["O", "1a", 0.1846, 0.6669, 0.7815], ["O", "1a", 0.1971, 0.1494, 0.9042], ["O", "1a", 0.211, 0.6635, 0.2725], ["O", "1a", 0.2583, 0.7239, 0.5929], ["O", "1a", 0.2652, 0.8326, 0.9738], ["O", "1a", 0.274, 0.3154, 0.5927], ["O", "1a", 0.2945, 0.357, 0.2209], ["O", "1a", 0.3094, 0.035, 0.2794], ["O", "1a", 0.3195, 0.5284, 0.4202], ["O", "1a", 0.3334, 0.5278, 0.9015], ["O", "1a", 0.3853, 0.6059, 0.0924], ["O", "1a", 0.4484, 0.2858, 0.4044], ["O", "1a", 0.4572, 0.2952, 0.7886], ["O", "1a", 0.4773, 0.9274, 0.148], ["O", "1a", 0.4813, 0.0995, 0.604], ["O", "1a", 0.4893, 0.5909, 0.7082], ["O", "1a", 0.52, 0.1123, 0.9623], ["O", "1a", 0.5749, 0.8025, 0.537], ["O", "1a", 0.652, 0.5077, 0.1947], ["O", "1a", 0.6656, 0.5053, 0.9823], ["O", "1a", 0.6897, 0.6434, 0.404], ["O", "1a", 0.688, 0.1842, 0.2799], ["O", "1a", 0.7022, 0.1613, 0.7723], ["O", "1a", 0.7578, 0.3299, 0.4711], ["O", "1a", 0.7689, 0.2241, 0.0926], ["O", "1a", 0.7829, 0.819, 0.0941], ["O", "1a", 0.7695, 0.8501, 0.7222], ["O", "1a", 0.8127, 0.5292, 0.7844], ["O", "1a", 0.8247, 0.0418, 0.919], ["O", "1a", 0.8202, 0.0214, 0.4028], ["O", "1a", 0.8837, 0.0989, 0.5922], ["O", "1a", 0.9582, 0.7959, 0.2854], ["O", "1a", 0.9575, 0.7942, 0.9038], ["O", "1a", 0.9662, 0.4203, 0.6475], ["O", "1a", 0.972, 0.5912, 0.0987]], "relaxed_in": "r²SCAN", "starting_structure": "a calculated one from the Materials Project"}, "values": {"host_band_gap_eV": 3.42, "stable_charges": [2, 1, 0], "further_charges_may_be_stable": true, "transition_levels": [{"charges": "+2/+1", "above_valence_band_eV": 1.37, "below_conduction_band_eV": 2.06}, {"charges": "+1/0", "above_valence_band_eV": 1.41, "below_conduction_band_eV": 2.02}], "formation_energy_with_fermi_level_at_valence_band_top_eV": {"+2": -1.61, "+1": -0.24, "0": 1.16}, "formation_energy_with_fermi_level_in_mid_gap_eV": 1.16, "growth_for_these_energies": {"favours_the_defect": "most", "chemical_potentials_from_elements_at_0_K_eV": {"Bi": 0.0, "Ga": -2.09}, "in_equilibrium_with": ["solid Bi₂O₃ from the Materials Project", "solid Bi₂Ga₄O₉ from the Materials Project"]}, "unpaired_electrons": {"+2": 0, "+1": 1, "0": 0}, "capture_of_a_carrier": {"charge_before": 1, "captures": "electron", "zero_phonon_line_eV": 2.02, "relaxation_energy_eV": 0.88, "mean_phonon_energy_meV": 56, "huang_rhys_factor": null, "classical_barrier_to_nonradiative_capture_eV": 0.37, "emission_peak_if_radiative_eV": 1.14, "emission_width_at_300_K_eV": 0.59}}, "ground_state": {"method": "r²SCAN", "program": "our DFT code", "energy_above_hull_meV_per_atom": 3, "magnetic_order": "none"}, "notes_on_the_results": {"notes": ["Aligned by the mean electrostatic potential, HSE06's valence-band top lies 0.49 eV below r²SCAN's, and its conduction-band bottom 0.19 eV above r²SCAN's, whose gap is 2.74 eV with the supercell's settings. These values leave out spin–orbit coupling, which narrows the ground state's gap by 0.26 eV. Unless it is said below, a deep level stays put while those edges move, so its depth changes by that edge's shift.", "The formation energies and levels are from single points in our DFT code with r²SCAN, at the same k-point, on the structures that VASP relaxed: the perfect cell's and the defect's at charges of +2, +1 and 0. The elements' energies are our DFT code's too, as the chemical potentials are. The structures, the spins, the orbitals that decide which states count and the relaxation that follows a capture are VASP's. So are r²SCAN's own gap and band edges above.", "At a charge of +2, it has 5 O at 2.05 to 2.35 Å, where Ga had 4 O at 1.86 Å, and lies 0.3 Å off the site, and one O atom has moved 0.8 Å towards the defect's site. At a charge of +1, with one unpaired electron and 86% of the atoms' spin on four O, it has 4 O at 2.14 Å, where Ga had 4 O at 1.86 Å. At a charge of 0, it has 4 O at 2.24 to 2.28 Å, where Ga had 4 O at 1.86 Å.", "These energies put the crystal 3 meV per atom above its competing phases of other formulas, which is within the functional's error, so it is taken as level with them, which narrows the chemical potentials' range or fixes them.", "At a charge of +1 the defect can capture an electron from the conduction-band bottom, which frees 2.02 eV. The atoms then move, by 4.8 amu^½ Å in mass-weighted distance, and give 0.88 eV to phonons, so the emission peaks at 1.14 eV. Of that relaxation, 0.22 eV is the correction for the cell's size, mostly for the ions' polarisation beyond it. The motion and its forces are only those within the cell. By the forces that set off that motion, the phonons' mean energy is 56 meV, and so the Huang–Rhys factor is 16. That makes the band 0.52 eV wide at half its height in the cold, and 0.59 eV at 300 K. The two states' parabolas cross 0.37 eV up, which is the classical barrier to capture without light. Any error in HSE06's gap passes into these energies. Stiff modes rule the phonons' mean energy, and far softer ones the atoms' motion, so that Huang–Rhys factor can't be trusted. In our tests in GaN, this method's emission peaks were 0.15 to 0.9 eV too low.", "No run was made at a negative charge, since the search stops where PBEsol shows no level of the defect's own for more electrons, so such a state isn't ruled out.", "O₂ is taken as no richer than at 1000 K and 1 bar, and all else is at 0 K. With the Fermi level less than 0.81 eV above the valence-band top its energy is below zero, so it would form until it had pushed the Fermi level back.", "The charge +1 is stable by only 0.02 eV, which is within this method's error, so it may not be stable at all. Only the nearest neighbours are listed, so longer bonds may be left out. In such a compound of Bi, HSE06's gap may be too wide as well as too narrow, and the levels' depths err with it. The edges' error also passes into the formation energies of charged states, and of those with a shallow or localised carrier.", "The remaining notes are on the crystal's structure and ground state.", "The ground state's band edges weren't searched for again with spin–orbit coupling, so its gap with that may be too wide.", "Without spin–orbit coupling, a wide gap in r²SCAN of an oxide of Bi is typically within about 10% of the measured edge of absorption."]}, "run_times": {"this_property": ["Our DFT code, r²SCAN single point (65 atoms, 12 k-points): 31 s on 16 vCPUs (AMD EPYC).", "Our DFT code, HSE06 single point with band energies (65 atoms, 6 k-points, bands at 1 k-point): 9.2 min on 32 vCPUs (AMD EPYC).", "Our DFT code, r²SCAN single point with band energies (65 atoms, 18 k-points, bands at 4 k-points): 32 s on 16 vCPUs (AMD EPYC).", "Our DFT code, r²SCAN DFPT Γ-point phonons, permittivity and Born charges with their ground state (65 atoms, 18 k-points, further k-points of its own for the field's response): 2.3 h on 16 vCPUs (AMD EPYC).", "pydefect, finite-size charge corrections, 10 runs: 2 to 4 s each on 4 vCPUs (AMD EPYC), summing to 27 s.", "Our DFT code, r²SCAN single point, 4 runs (130 atoms, 1 k-point): from 61 s to 6.6 min (spin-polarised, charged cell) on 4 vCPUs (Intel Xeon), summing to 14 min.", "Its runs, timed or not, include those on the perfect crystal, and any on an element, but not those behind its hull of competing phases."]}}